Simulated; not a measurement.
{"formula": "Rb2LiCdBr5", "space_group": "Cmc2_1", "property": "electric field gradients and quadrupole couplings", "method": {"name": "r²SCAN+rVV10", "program": "dft", "known_error": "In our tests on 74 crystals, 83 quadrupole couplings of various elements lay typically 10% from the measured ones, and within 25% four times in five, though small ones can be far off."}, "notes": ["The gradients are for atoms at rest. Vzz is the tensor's principal value of largest size. A coupling is the size of eQVzz/h, for the isotope's tabulated quadrupole moment Q (Stone, IAEA, INDC(NDS)-0833, 2021). A site's number counts its element's sites in the structure's order.", "The remaining notes are on the crystal's structure and ground state.", "The gap of a halide in r²SCAN+rVV10 is typically 25 to 35% too narrow, by our tests."], "caution": "Some of these results are doubtful; see the notes after them.", "values": {"sites": {"Rb1": {"Vzz_1e21_V_per_m2": -4.21, "asymmetry": 0.55, "isotope": "87Rb", "quadrupole_coupling_size_MHz": 13.6, "highest_NQR_line_MHz": 7.13}, "Rb2": {"Vzz_1e21_V_per_m2": 1.26, "asymmetry": 0.67, "isotope": "87Rb", "quadrupole_coupling_size_MHz": 4.07, "highest_NQR_line_MHz": 2.18}, "Li": {"Vzz_1e21_V_per_m2": 0.092, "asymmetry": 0.72, "isotope": "7Li", "quadrupole_coupling_size_MHz": 0.089, "highest_NQR_line_MHz": 0.048}, "Cd": {"Vzz_1e21_V_per_m2": -6.8, "asymmetry": 0.57}, "Br1": {"Vzz_1e21_V_per_m2": 14.2, "asymmetry": 0.42, "Vzz_axis": "towards a neighbouring Cd", "isotope": "79Br", "quadrupole_coupling_size_MHz": 106, "highest_NQR_line_MHz": 54.6}, "Br2": {"Vzz_1e21_V_per_m2": -15.2, "asymmetry": 0.77, "Vzz_axis": "along b", "isotope": "79Br", "quadrupole_coupling_size_MHz": 113, "highest_NQR_line_MHz": 62.0}, "Br3": {"Vzz_1e21_V_per_m2": -9.34, "asymmetry": 1.0, "isotope": "79Br", "quadrupole_coupling_size_MHz": 69.7, "highest_NQR_line_MHz": 40.2}, "Br4": {"Vzz_1e21_V_per_m2": 19.6, "asymmetry": 0.21, "Vzz_axis": "along b (towards a neighbouring Cd)", "isotope": "79Br", "quadrupole_coupling_size_MHz": 147, "highest_NQR_line_MHz": 73.9}, "Br5": {"Vzz_1e21_V_per_m2": 3.37, "asymmetry": 0.81, "Vzz_axis": "towards a neighbouring Li", "isotope": "79Br", "quadrupole_coupling_size_MHz": 25.2, "highest_NQR_line_MHz": 13.9}}}, "structure": {"cell": {"a": 4.309, "b": 19.371, "c": 13.558}, "sites": [["Rb", "4a", 0, 0.1097, 0], ["Rb", "4a", 0, 0.1292, 0.3796], ["Li", "4a", 0, 0.4355, 0.2444], ["Cd", "4a", 0, 0.2087, 0.6681], ["Br", "4a", 0, 0.067, 0.6462], ["Br", "4a", 0, 0.2847, 0.0321], ["Br", "4a", 0, 0.3076, 0.3095], ["Br", "4a", 0, 0.346, 0.6868], ["Br", "4a", 0, 0.4999, 0.398]], "relaxed_in": "r²SCAN+rVV10", "starting_structure": "a calculated one from the Alexandria database"}, "ground_state": {"method": "r²SCAN+rVV10", "program": "dft", "energy_above_hull_meV_per_atom": 17, "magnetic_order": "none"}, "notes_on_the_results": {"notes": ["By Löwdin's projections, Br1's p orbital along the axis of Vzz holds 1.84 electrons, and the two across it 1.93 each on average; Br2's p orbital along the axis of Vzz holds 1.96 electrons, and the two across it 1.87 each on average; Br4's p orbital along the axis of Vzz holds 1.81 electrons, and the two across it 1.95 each on average. These counts move charge from anions to cations, so they compare only between sites with like neighbours, and to about 0.03 electron. In our tests an imbalance of under 0.2 electron followed the gradient poorly.", "Where the asymmetry is near 1, Vzz's sign and axis say little."]}, "run_times": {"this_property": ["r²SCAN+rVV10 single point with electric field gradients (18 atoms, 80 k-points): 33 s on 16 vCPUs (Intel Xeon).", "r²SCAN+rVV10 single point (18 atoms, 80 k-points): 16 s on 16 vCPUs (AMD EPYC).", "Together these used 13 vCPU-minutes."]}}